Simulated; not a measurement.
{"formula": "RbNaNpBr6", "space_group": "P-31c", "property": "magnetic ground state among collinear orders", "method": {"name": "r²SCAN+U (U = 1 eV on Np)", "program": "dft", "known_error": "Our tests don't give its error for the magnetic order of a compound of Np or Pu, and it can choose the wrong order, or give one to a crystal that really has none."}, "notes": ["The moments are spins alone, and a site's is that within a sphere whose radius is about 0.4 of its atom's shortest bond.", "The values with spin–orbit coupling rest on a further run, with no atom moved and the spins started along c. All the others leave it out. A small change in an actinide's spin doesn't show that the coupling matters little.", "The moments on neptunium are the spins alone, without the orbital moment, which opposes the spin and is usually as large or larger. The real moments on neptunium, and their order, may be quite different, or they may vanish.", "With spin–orbit coupling a gap in r²SCAN+U is usually too narrow, so it needn't be nearer the real one than the gap without."], "caution": "Some of these results are doubtful; see the notes after them.", "structure": {"cell": {"a": 7.468, "c": 14.816}, "sites": [["Rb", "2b", 0, 0, 0], ["Na", "2c", "1/3", "2/3", 0.25], ["Np", "2d", "2/3", "1/3", 0.25], ["Br", "12i", 0.0192, 0.3753, 0.6414]], "relaxed_in": "r²SCAN+U (U = 1 eV on Np)", "starting_structure": "a calculated one from the Alexandria database"}, "values": {"magnetic_order": "ferromagnetic", "kind_of_order_is_decided_in_this_method": false, "net_moment_μB_per_formula_unit": 3.0, "magnetisation_T": 0.098, "site_moments_μB": {"Np": 2.99}, "with_spin_orbit": {"sizes_of_spin_moments_μB": {"Np": 2.84}, "net_spin_moment_μB_per_formula_unit": 2.88}, "without_it_on_the_same_k_points": {"sizes_of_spin_moments_μB": {"Np": 2.99}, "net_spin_moment_μB_per_formula_unit": 3.0}}, "ground_state": {"method": "r²SCAN+U", "program": "dft", "energy_above_hull_meV_per_atom": 6}, "notes_on_the_results": {"notes": ["The magnetic order is undecided, since the lowest states are too close to rank with confidence. One of them has opposed spins and no net moment, and the values are for another. The spins lie 7.5 Å or more apart and hardly couple, so they would be paramagnetic at all but the lowest temperatures.", "This is the lowest state found from seven collinear starts. The gap depends on the order: in r²SCAN+U and on the same k-points, another state, with opposed spins and no net moment, has a gap that is 0.08 eV wider.", "The electrons with a U may settle in several states, and this is the lowest that a search found in this cell."]}}